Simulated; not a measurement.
{"formula": "SnGeO3", "space_group": "R-3", "property": "refractive index and optical absorption", "method": {"name": "r²SCAN+rVV10 by independent particles, moved to HSE06's gap, without excitons, local fields, phonons or spin–orbit coupling", "program": "dft", "known_error": "In our tests on 54 crystals with direct gaps over 1.2 eV, it missed the refractive index measured below the gap by 3% on average, while Abbe numbers were about a quarter too high, and absorption near the edge was often only half the measured."}, "notes": ["Local fields would lower the index and the absorption most for light polarised perpendicular to its layers. In our tests on four layered semiconductors, that index less the one within the layers was 0.2 to 0.6 too high, so a large birefringence may be half the real one, and a small one many times too small or of the wrong sign.", "The onsets share the error of HSE06's gap. In our tests on 31 oxides and halides of Zn, Cd, Ga, In, Ge, Sn or Sb, HSE06's gap was nearly always narrower than the measured one, by 0.55 eV on average.", "Coordinates of k are in the reciprocal axes of the conventional cell.", "The remaining notes are on the crystal's structure and ground state.", "The gap in r²SCAN+rVV10 is typically 20 to 30% too narrow, by our tests."], "caution": "Some of these results are doubtful; see the notes after them.", "values": {"refractive_index_at_long_wavelengths": 2.08, "electronic_permittivity": 4.32, "refractive_index_at_589_nm": 2.17, "refractive_index_at_589_nm_by_polarisation": {"across c": 2.2, "along c": 2.1}, "birefringence_at_long_wavelengths": 0.081, "birefringence_at_589_nm": 0.103, "abbe_number": 16, "onset_of_direct_absorption_at_1_per_μm_eV": 3.94, "onset_above_band_gap_eV": 1.13, "onset_of_direct_absorption_at_10_per_μm_eV": 4.02, "direct_absorption_at_589_nm_per_μm": 0, "efficiency_of_an_ideal_solar_cell_0.5_μm_thick_by_direct_absorption_percent": 0.0}, "structure": {"cell": {"a": 4.924, "c": 20.86}, "sites": [["Sn", "6c", 0, 0, 0.1055], ["Ge", "6c", 0, 0, 0.3332], ["O", "18f", 0.0005, 0.3638, 0.0499]], "relaxed_in": "r²SCAN+rVV10", "starting_structure": "a calculated one from the Open Quantum Materials Database"}, "ground_state": {"method": "r²SCAN+rVV10", "program": "dft", "energy_above_hull_meV_per_atom": 22, "magnetic_order": "none"}, "notes_on_the_results": {"notes": ["Every transition is moved up by 0.66 eV, which makes the least direct gap 3.94 eV, as in HSE06. The band gap in HSE06 is 2.81 eV, and without phonons nothing is absorbed between the two.", "The transition across r²SCAN+rVV10's least direct gap, at a point near k = (0.27, 0.25, 0.75), is allowed: its Kane energy 2|p|²/m is 1.7 eV, as a mean over polarisations (2.4 across c and 0.30 along c).", "The polarisations' onsets lie close together: their spread, from where one reaches 1 per μm to where all do, is 0.03 eV.", "Up to 11 eV, the mean ε₂, smoothed, has peaks of 7.6 at 4.6 eV, 4.7 at 5.8 eV and 3.0 at 8.5 eV.", "Sunlight (AM1.5G) offers 3.0 mA/cm² above the band gap of 2.81 eV, of which a film 500 nm thick on a mirror, with no reflection at its front, absorbs 0.0. With only the radiative loss of a perfect absorber with that gap, a film's efficiency would be 0.0%. That counts only direct absorption. With so indirect a gap a real film also absorbs with a phonon's help, as silicon does, and could be far more efficient.", "The remaining notes are on the crystal's structure and ground state.", "Only estimates put some other structures of this formula higher, so one may still be lower. They rest partly on a stored DFT result in the DFT code's r²SCAN, shifted by a fit to the scale of the DFT code's r²SCAN+rVV10, and partly on structures that a learned potential relaxed, and DFT didn't."]}, "run_times": {"this_property": ["HSE06 single point with band energies (10 atoms, 81 k-points, bands at 2 k-points): 45 s on 16 vCPUs (AMD EPYC).", "r²SCAN+rVV10 single point with independent-particle optics, 2 runs (10 atoms, 196 k-points): 20 s (1 k-point for the optics, 17 empty bands) and 6.8 min (32 empty bands) on 4 vCPUs (Intel Xeon).", "Together these used 40 vCPU-minutes."]}}